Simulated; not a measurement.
{"formula": "Ba4TiSb4", "space_group": "P4_2/nmc", "property": "electronic permittivity and Born charges", "method": {"name": "HSE06 perturbation theory, with the ions held, on the structure from r²SCAN+rVV10", "program": "dft", "known_error": "In our tests of HSE06 on 19 crystals without moments, the electronic permittivity was typically 2% from the measured one, and at worst 35% too low."}, "notes": ["The indices and the reflectance, at normal incidence, hold well below the gap and above the vibrations, and the polarisability is by Clausius and Mossotti's relation. A single permittivity is a mean over directions, and the single index and the reflectance follow from the mean electronic permittivity. The principal indices are listed lowest first, and the birefringence is their spread.", "Tensors have x along a and y in the plane of a and b, and a Born tensor is that of the atom at its site's listed position, with a row for each direction of the field.", "The structure's stability wasn't tested in HSE06.", "The values leave out spin–orbit coupling.", "The remaining notes are on the crystal's structure and ground state.", "Without spin–orbit coupling, a narrow gap in r²SCAN+rVV10 of a compound of Sb, Te, Hg or Tl can be too wide as well as too narrow.", "With spin–orbit coupling a gap in r²SCAN+rVV10 is usually too narrow, so it needn't be nearer the real one than the gap without."], "caution": "Some of these results are doubtful; see the notes after them.", "values": {"electronic_permittivity": 8.71, "refractive_index": 2.95, "principal_refractive_indices": [2.893, 2.981, 2.981], "birefringence": 0.088, "reflectance_below_the_gap": 0.244, "electronic_polarisability_Å3_per_formula_unit": 62.1, "electronic_permittivity_tensor": [[8.88, 0, 0], [0, 8.88, 0], [0, 0, 8.37]], "born_charges_e": [{"site": "Ba", "mean": 2.59, "tensor": [[2.74, 0, 0], [0, 2.45, 0.02], [0, 0.77, 2.57]]}, {"site": "Ti", "mean": 2.45, "tensor": [[2.56, 0, 0], [0, 2.56, 0], [0, 0, 2.22]]}, {"site": "Sb", "mean": -3.2, "tensor": [[-2.14, 0, 0], [0, -4.33, -1.06], [0, -0.95, -3.13]]}]}, "structure": {"origin_choice": 2, "cell": {"a": 9.975, "c": 7.267}, "sites": [["Ba", "8g", 0.25, 0.0228, 0.5653], ["Ti", "2a", 0.75, 0.25, 0.75], ["Sb", "8g", 0.25, 0.5249, 0.0484]], "relaxed_in": "r²SCAN+rVV10", "starting_structure": "a calculated one from the Alexandria database"}, "ground_state": {"method": "r²SCAN+rVV10", "program": "dft", "energy_above_hull_meV_per_atom": 17, "magnetic_order": "none"}, "notes_on_the_results": {"notes": ["Where the gap without exact exchange is narrow or closed, as it is here, HSE06's electronic permittivity can be far off.", "The remaining notes are on the crystal's structure and ground state.", "Another structure of this formula, one built by analogy with a form of Ba₄TiAs₄, in space group P-43n, lies 17 meV per atom below the crystal."]}, "run_times": {"this_property": ["HSE06 single point (18 atoms, 3×3×3 k-mesh): 53 s on 16 vCPUs (Intel Xeon).", "HSE06 DFPT permittivity and Born charges with their ground state (18 atoms, 3×3×3 k-mesh, further k-points of its own for the field's response): 7.7 min on 32 vCPUs (Intel Xeon).", "Together these used 4.3 vCPU-hours."]}}